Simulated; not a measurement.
{"formula": "Ta2NbW", "space_group": "P4/mmm", "property": "plasma frequency and Fermi velocity", "method": {"name": "r²SCAN", "program": "The DFT code and BoltzTraP2 26.3.1", "known_error": "In our tests on 28 metals, its plasma frequencies missed the measured ones by 13% in the median and were mostly too high, most of all in the magnets Fe and FeSn, at 1.7 and 2.6 times the measured."}, "notes": ["BoltzTraP2 interpolated the bands from 272 irreducible k-points. The sums over the Fermi surface are at 300 K, without spin–orbit coupling. The plasma frequency is Drude's, unscreened. All electrons are taken to have one mean free path λ, which isn't calculated. Correlations that make electrons heavier are left out."], "caution": "The crystal's structure or ground state is in some doubt; see the notes after the results.", "structure": {"cell": {"a": 4.616, "c": 3.259}, "sites": [["Ta", "2e", 0, 0.5, 0.5], ["Nb", "1a", 0, 0, 0], ["W", "1c", 0.5, 0.5, 0]], "relaxed_in": "r²SCAN", "starting_structure": "a calculated one from the Alexandria database"}, "values": {"plasma_frequency_eV": 8.26, "rms_fermi_velocity_1e5_m_per_s": 6.59, "resistivity_times_mean_free_path_1e-16_ohm_m2": 5.07, "lowest_plasma_frequency_eV": 8.16, "highest_plasma_frequency_eV": 8.47, "resistivity_times_mean_free_path_along_best_axis_1e-16_ohm_m2": 4.84, "resistivity_times_mean_free_path_along_worst_axis_1e-16_ohm_m2": 5.2}, "ground_state": {"method": "r²SCAN", "program": "dft", "energy_above_hull_meV_per_atom": 20, "magnetic_order": "none"}, "notes_on_the_results": {"notes": ["The plasma frequency is 8.16 eV in the ab plane and 8.47 along c, with a root mean square of 8.26. On their own k-mesh, these sums have 1.04 states per eV and atom at the Fermi level.", "The resistivity times λ is 5.20 × 10⁻¹⁶ Ω m² in the ab plane and 4.84 along c, with a harmonic mean of 5.07.", "The remaining notes are on the crystal's structure and ground state.", "Another structure of this formula, one from Alexandria in space group Fm-3m, lies 10 meV per atom below the crystal."]}, "run_times": {"this_property": ["r²SCAN single point with band energies, 3 runs (4 atoms, 576 k-points): from 4 s (bands at 110 k-points) to 5 s (bands at 320 k-points) on 4 vCPUs (AMD EPYC), summing to 14 s.", "BoltzTraP2, band interpolation and Boltzmann transport, 2 runs (4 atoms, 5 bands): 15 s (110 irreducible k-points) and 15 s (272 irreducible k-points) on 4 vCPUs (AMD EPYC).", "Together these used 2.9 vCPU-minutes."]}}